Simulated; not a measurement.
{"series": "A molecule parts over two of the surface's atoms (the etchant: Br₂; the proton's relay: none; the earlier steps: 2 × Br₂ on one cation; the atoms to which its halves are drawn: a cation and As)", "what_changes": "the surface and its site", "about": "These values are gathered from the members' own records, and the series may have further members that aren't given here. A pair of members is compared in the methods that have both. The methods disagree on it if two put it in opposite orders, each by more than any stated margin, and it's otherwise too close to tell if one is within that margin. Signs are counted likewise. A percentage is null where the mean size is within the margin. Agreement between methods doesn't show that they're right.", "quantities": [{"quantity": "the reaction energy, in eV", "methods_and_checks": ["Plane-wave PAW DFT on slabs in the DFT code, with no zero-point terms. A learned potential proposed the structures, r²SCAN+rVV10 converged them, and any other method is a single point on those. This sort of step hasn't been checked against measurements. Where 17 saddles from the same search were set against experiments, mostly for small molecules on silicon and metals, r²SCAN+rVV10's energy from the gas was off by 0.38 eV on average (70% of their mean size), and too low in 16. RPBE has no dispersion term, so can put a state that dispersion binds, as it does a large adsorbed molecule, far too high. The methods' agreement is therefore also counted without it."], "members": [{"member": "bare InAs(110); In and As", "note": "Its own record lists a doubt. In its path's product the new halogen lies nearer to a second cation, In53. Its path ends as *InBr₂–Br + Br (on 1 As), where Br65 is shared with In53.", "r²SCAN+rVV10": -2.95, "HSE06-D3(BJ)": -2.98, "rev-vdW-DF2": -2.73, "RPBE": -2.05}, {"member": "bare In₀.₅Ga₀.₅As(110); Ga and As", "note": "Its own record lists a doubt. It counts from a form of the surface 0.17 eV below the prepared one. On its path the gas has already split at other atoms by the path's start, at -2.90 eV in r²SCAN+rVV10, and the way on to the named cation is uphill. In its path's product the new halogen also bridges to a second cation, In52. Its path ends as *GaBr₂–Br + Br (on 1 As), where Br65 is shared with In52.", "r²SCAN+rVV10": -2.39, "HSE06-D3(BJ)": -2.49, "rev-vdW-DF2": -2.11, "RPBE": -1.56, "ωB97M-V": -2.5}], "agreement": {"margin": 0.03, "all methods but RPBE": {"on_each_member's_sign": {"agree": 2, "disagree": 0}, "on_each_pair's_order": {"agree": 1, "disagree": 0}}, "all methods": {"on_each_member's_sign": {"agree": 2, "disagree": 0}, "on_each_pair's_order": {"agree": 1, "disagree": 0}}, "HSE06-D3(BJ) against r²SCAN+rVV10": {"on_each_member's_sign": {"agree": 2, "disagree": 0}, "on_each_pair's_order": {"agree": 1, "disagree": 0}, "mean_difference": -0.065, "mean_absolute_difference_as_percent_of_the_mean_size": 2.4, "mean_absolute_difference_in_changes_between_members_as_percent_of_their_mean_size": 12.5}, "rev-vdW-DF2 against r²SCAN+rVV10": {"on_each_member's_sign": {"agree": 2, "disagree": 0}, "on_each_pair's_order": {"agree": 1, "disagree": 0}, "mean_difference": 0.25, "mean_absolute_difference_as_percent_of_the_mean_size": 9.4, "mean_absolute_difference_in_changes_between_members_as_percent_of_their_mean_size": 10.7}, "RPBE against r²SCAN+rVV10": {"on_each_member's_sign": {"agree": 2, "disagree": 0}, "on_each_pair's_order": {"agree": 1, "disagree": 0}, "mean_difference": 0.865, "mean_absolute_difference_as_percent_of_the_mean_size": 32.4, "mean_absolute_difference_in_changes_between_members_as_percent_of_their_mean_size": 12.5}}}]}